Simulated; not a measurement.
{"formula": "CaBi2O(BO3)2", "space_group": "Pnma", "property": "band gap under pressure", "method": {"name": "r²SCAN+rVV10, from cells of slightly less and more volume with the shape and atoms relaxed, at 0 K", "program": "dft", "known_error": "In our tests of r²SCAN on nine mostly stiff crystals without moments, the gap's dE/d ln V was on average 1.0 eV from the measured one and its dE/dP 7 meV per GPa, though a soft crystal's error per GPa can be many times that."}, "notes": ["Its molecules, chains or layers are only weakly bound to one another, so the modulus, and any slope per GPa, is rough.", "The slopes leave out spin–orbit coupling, which can change them.", "The remaining notes are on the crystal's structure and ground state.", "Without spin–orbit coupling, a wide gap in r²SCAN+rVV10 of an oxide of Bi is typically within about 10% of the measured edge of absorption.", "With spin–orbit coupling a gap in r²SCAN+rVV10 is usually too narrow, so it needn't be nearer the real one than the gap without."], "caution": "Some of these results are doubtful; see the notes after them.", "values": {"gap_slope_with_pressure_meV_per_GPa": -15.2, "gap_slope_with_log_volume_eV": 0.92, "least_direct_gap_slope_with_log_volume_eV": 0.92, "hydrostatic_bulk_modulus_GPa": 60.0}, "structure": {"cell": {"a": 8.856, "b": 12.453, "c": 5.443}, "sites": [["Ca", "4c", 0.168, 0.25, 0.0462], ["Bi", "8d", 0.1711, 0.589, 0.0611], ["B", "8d", 0.017, 0.1191, 0.5106], ["O", "4c", 0.366, 0.25, 0.4682], ["O", "8d", 0.0933, 0.1094, 0.2952], ["O", "8d", 0.1028, 0.1212, 0.7259], ["O", "8d", 0.1366, 0.6219, 0.4636]], "relaxed_in": "r²SCAN+rVV10", "starting_structure": "a calculated one from the Materials Project"}, "ground_state": {"method": "r²SCAN+rVV10", "program": "dft", "energy_above_hull_meV_per_atom": 0, "band_gap_eV": 3.74, "band_gap_with_spin_orbit_eV": 3.19, "magnetic_order": "none"}, "notes_on_the_results": {"notes": ["With 2% less and more volume (steps of 0.02 in ln V), and the shape and atoms relaxed, the pressure changes by +1.30 and −1.10 GPa, which is a bulk modulus of 60.0 GPa. Each 1% of volume changes a by 0.20%, b by 0.33% and c by 0.47%.", "The r²SCAN+rVV10 gap changes by −19 meV when squeezed and by +17 meV when stretched, so dE/d ln V is 0.92 eV and dE/dP is −15.2 meV per GPa.", "The gap stays direct, so the least direct gap has nearly the same slope.", "A slope of under 1 eV in the volume is within the method's error, so even its sign is unsure.", "The remaining notes are on the crystal's structure and ground state.", "The ground state's band edges weren't searched for again with spin–orbit coupling, so its gap with that may be too wide."]}, "run_times": {"this_property": ["r²SCAN+rVV10 relaxation in a fixed cell, 8 runs (48 atoms, 60 k-points): from 69 s (4 steps) to 4.6 min (7 steps) on 16 vCPUs (Intel Xeon), summing to 16 min.", "r²SCAN+rVV10 single point with band energies, 3 runs (48 atoms, 24 k-points, bands at 27 k-points): 17 to 42 s each on 16 vCPUs, summing to 93 s.", "Together these used 4.6 vCPU-hours."]}}